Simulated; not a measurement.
{"formula": "CdCr2S4", "space_group": "Fd-3m", "property": "relaxed structure and ground state", "method": {"name": "LDA", "program": "dft", "in_general": "The crystal is relaxed with density functional theory in a plane-wave PAW code, using LDA, the local density approximation, with spin. DFT starts from a learned potential's guess (PET-MAD or PET-OMat) where that lies near the starting structure, and from the starting structure too where the guess goes far. A few collinear magnetic orders are tried wherever a moment survives, and the relaxation keeps the starting symmetry unless such an order lowers it. All this is at 0 K, for perfectly ordered crystals, without zero-point energy, spin–orbit coupling, a Hubbard U or long-range dispersion forces.", "caveats": ["Its PAW files were made for PBE, and in tests two programs' LDA formation energies typically differed by 0.01 eV per atom, and by 0.02 in oxides."]}, "structure": {"origin_choice": 2, "cell": {"a": 10.017}, "sites": [["Cd", "8a", 0.125, 0.125, 0.125], ["Cr", "16d", 0.5, 0.5, 0.5], ["S", "32e", 0.2656, 0.2656, 0.2656]], "relaxed_in": "LDA", "starting_structure": "a measured one from the Crystallography Open Database", "before_relaxation": {"space_group": "Fd-3m", "origin_choice": 2, "cell": {"a": 10.217}, "sites": [["Cd", "8a", 0.125, 0.125, 0.125], ["Cr", "16d", 0.5, 0.5, 0.5], ["S", "32e", 0.2643, 0.2643, 0.2643]]}}, "values": {"volume_Å3_per_atom": 17.95, "density_g_per_cm3": 4.55, "formation_energy_eV_per_atom": -0.655, "band_gap_eV": 0.45, "least_direct_gap_eV": 0.6, "magnetic_order": "antiferromagnetic", "net_spin_moment_μB_per_formula_unit": 0.0, "largest_atomic_spin_moment_μB": 2.49}, "measured": ["Measured at an unlisted temperature: a = 10.217 Å (Physik (Berlin) 180, 244, 1992; COD 1541138). The relaxed volume is 5.8% smaller. In the measured cell, the relaxed fractional coordinates put every atom within 0.03 Å of its measured place."], "notes_on_the_results": {"notes": ["Relaxed CdCr₂S₄: space group Fd-3m, 14 atoms in the primitive cell, 17.95 Å³ per atom, 4.55 g/cm³", "Neighbours: Cd has 4 S at 2.44 Å [CdS₄ tetrahedron]. Cr has 6 S at 2.36 Å [CrS₆ octahedron, angles 82 to 98°]. S has 3 Cr at 2.36 Å and 1 Cd at 2.44 Å. The shortest Cr–Cr distance is 3.54 Å.", "Formation energy: −0.655 eV per atom, from hcp Cd (space group P6_3/mmc), bcc Cr (space group Im-3m) and orthorhombic S₈ (space group Fddd).", "Magnetism: antiferromagnetic, with no net moment. Spins are opposed in 1/3 of the Cr–Cr pairs at 3.54 Å. The spins form (100) layers 2.5 Å apart, two up and two down. The moments within atomic spheres, whose radii are about 0.4 of each atom's shortest bond and so grow with it, are Cr ±2.49; S ±0.05 and 0.00 μB.", "This is the lowest state found from seven collinear starts. On the structure relaxed from parallel spins, rougher runs with fewer k-points give the states these energies in meV per Cr, by the share of Cr–Cr pairs that are opposed: this order (1/3 at 3.55 Å and 2/3 at 7.10 Å), −4.5; parallel, 0; half at 3.55 Å and 2/3 at 7.10 Å, +7.2; 2/3 at 3.55 Å and 2/3 at 7.10 Å, +19.5. With each relaxed and with the full k-points, this state lies 8.6 meV per Cr below parallel spins. The list leaves out further states, from +28 up. In the list, the state at 0 is a metal.", "This order strains the crystal by up to 0.5% and shifts atoms by up to 0.02 Å, which is averaged out in the structure above.", "Band gap (LDA): 0.45 eV, indirect. The least direct gap is 0.60 eV. That is in the zone of the magnetic cell, which is twice as large as the crystal's primitive cell and folds its bands."]}, "run_times": {"this_calculation": ["LDA single point, 11 runs: from 3 s (14 atoms, 5×5×5 k-mesh, light settings) to 1.8 min (28 atoms, 64 k-points, spin-polarised, light settings) on 4 vCPUs, summing to 5.1 min.", "LDA single point, 2 runs (28 atoms, spin-polarised): 40 s (64 k-points, light settings) and 1.9 min (216 k-points) on 16 vCPUs.", "LDA relaxation, 2 runs (spin-polarised): 15 s (14 atoms, 6×6×6 k-mesh, 4 steps) and 1.9 min (28 atoms, 36 k-points, 5 steps) on 16 vCPUs.", "LDA single point with band energies, 3 runs (28 atoms, 216 k-points, spin-polarised): from 57 s (bands at 22 k-points) to 3.1 min (bands at 46 k-points) on 16 vCPUs, summing to 5.9 min.", "Together these used 3.2 vCPU-hours."]}}